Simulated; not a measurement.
{"formula": "Sr2Pd2Ag", "space_group": "Immm", "property": "electric field gradients and quadrupole couplings", "method": {"name": "r²SCAN", "program": "our DFT code", "known_error": "In our tests on 74 crystals, 83 quadrupole couplings of various elements lay typically 10% from the measured ones, and within 25% four times in five, though small ones can be far off."}, "notes": ["The gradients are for atoms at rest. Vzz is the tensor's principal value of largest size. A coupling is the size of eQVzz/h, for the isotope's tabulated quadrupole moment Q (Stone, IAEA, INDC(NDS)-0833, 2021).", "The gradient at Pd is what is left of large parts that cancel. In our repeats of gradients over 0.3 × 10²¹ V/m² that passed our other checks, our DFT code's and VASP's sizes differed by over a quarter at 3 of 36 sites of Pd and 12 of 55 of Pt."], "caution": "Some of these results are doubtful; see the notes after them.", "values": {"sites": {"Sr": {"Vzz_1e21_V_per_m2": 4.44, "asymmetry": 0.77, "isotope": "87Sr", "quadrupole_coupling_size_MHz": 32.7, "highest_NQR_line_MHz": 5.18}, "Pd": {"Vzz_1e21_V_per_m2": 12.1, "asymmetry": 0.72, "Vzz_axis": "along c", "isotope": "105Pd", "quadrupole_coupling_size_MHz": 194, "highest_NQR_line_MHz": 53.6}, "Ag": {"Vzz_1e21_V_per_m2": -10.9, "asymmetry": 0.91}}}, "structure": {"cell": {"a": 4.642, "b": 5.855, "c": 8.981}, "sites": [["Sr", "4i", 0, 0, 0.2999], ["Pd", "4g", 0, 0.263, 0], ["Ag", "2b", 0, 0.5, 0.5]], "relaxed_in": "r²SCAN", "starting_structure": "a calculated one from the Alexandria database"}, "ground_state": {"method": "r²SCAN", "program": "our DFT code", "energy_above_hull_meV_per_atom": 0, "magnetic_order": "none"}, "notes_on_the_results": {"notes": ["By Löwdin's projections, Pd's d orbitals hold 9.46 electrons, and dxy + dx²−y² − (dxz + dyz)/2 − dz² is −0.02, with z along the axis of Vzz. These counts move charge from anions to cations, so they compare only between sites with like neighbours, and to about 0.03 electron. A positive imbalance makes Vzz more positive, but uneven p orbitals, which aren't counted, often outweigh it.", "At Sr and Ag, a coarser mesh of k-points may change the gradient by up to a quarter, or by 0.04 × 10²¹ V/m² where it is small.", "Where the asymmetry is near 1, Vzz's sign and axis say little."]}, "run_times": {"this_property": ["Our DFT code, r²SCAN single point with electric field gradients (5 atoms, 3,456 k-points): 14 s on 16 vCPUs (AMD EPYC).", "Our DFT code, r²SCAN single point with electric field gradients (5 atoms, 1,600 k-points): 25 s on 4 vCPUs (AMD EPYC).", "Our DFT code, r²SCAN single point (5 atoms, 756 k-points): 20 s on 4 vCPUs (AMD EPYC).", "Together these used 6.7 vCPU-minutes."]}}